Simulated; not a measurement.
{"formula": "Sc3CoSn", "space_group": "P6_3/mmc", "property": "magnetic moments under pressure", "method": {"name": "r²SCAN, from cells of slightly less and more volume with the shape and atoms relaxed, at 0 K", "program": "dft", "known_error": "In our tests of r²SCAN on three strongly magnetic metals, the net moment's fall with pressure was within 12% of the measured one in two of them, but three times too small in YFe₂, and in 29 crystals whose d ln m/d ln V was 1 or more, another meta-GGA found no magnetic order in half, and typically differed by a factor of two in the rest."}, "notes": ["The values leave out spin–orbit coupling.", "The remaining notes are on the crystal's structure and ground state.", "r²SCAN puts the magnetic metals Cr, Fe and Co too low in energy beside many of their compounds, so one that has been made can seem unstable, most of all where that element is among its competing phases."], "caution": "The crystal's structure or ground state is in some doubt; see the notes after the results.", "values": {"log_moment_slope_with_log_volume": 3.48, "hydrostatic_bulk_modulus_GPa": 69.6}, "structure": {"cell": {"a": 6.898, "c": 5.07}, "sites": [["Sc", "6h", 0.8257, 0.6514, 0.25], ["Co", "2a", 0, 0, 0], ["Sn", "2c", "1/3", "2/3", 0.25]], "relaxed_in": "r²SCAN", "starting_structure": "a calculated one from the Alexandria database"}, "ground_state": {"method": "r²SCAN", "program": "dft", "energy_above_hull_meV_per_atom": 103, "magnetic_order": "antiferromagnetic"}, "notes_on_the_results": {"notes": ["With 2% less and more volume (steps of 0.02 in ln V), and the shape and atoms relaxed, in the same magnetic order, the pressure changes by +1.45 and −1.34 GPa, which is a bulk modulus of 69.6 GPa. Each 1% of volume changes a by 0.38% and c by 0.24%.", "The integral of the spin density's size, which is 0.20 μB per atom, changes by −7.38% when squeezed and by +6.54% when stretched, so d ln m/d ln V is 3.48.", "The remaining notes are on the crystal's structure and ground state.", "DFT often gives a metal weak moments that the real one lacks, so this one's may not be real."]}, "run_times": {"this_property": ["r²SCAN relaxation in a fixed cell, 5 runs (10 atoms, 490 k-points, spin-polarised): from 15 s (1 step) to 43 s (3 steps) on 16 vCPUs, summing to 2.0 min."]}}